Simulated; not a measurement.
{"formula": "GaAlSb2", "space_group": "I-42d", "property": "point defect", "of": {"defect": "Sb on Ga's site"}, "method": {"name": "r²SCAN+rVV10 supercell at one k-point, searched from several starting structures in PBEsol, corrected for its size, and set against HSE06's band edges", "program": "VASP 6.6.1, with our DFT code for the band edges and the permittivity, and pydefect 0.10.1 for the correction", "known_error": "This sort of defect wasn't checked systematically, but donors' levels deeper than 0.1 eV were 0.4 eV from measured ones on average, and anion vacancies' 0.6 eV; formation energies were 0.5 eV off for Schottky and Frenkel pairs, nearly all in halides, and a like calculation of neutral oxygen vacancies was 0.8 eV off."}, "notes": ["Charges from +2 to −4 were calculated, in a supercell of 48 atoms whose images lie 11.5 Å apart. There, at one mean-value k-point, away from Γ, VASP relaxed 25 defect structures with PBEsol, and then, with r²SCAN+rVV10, the best at each charge that the defect held. A relaxation stops, often at its first step in the second functional, once it is predicted to gain under 4 meV more in the first or 8 meV in the second, and that gain is counted. One that runs out of steps may have up to 50 meV left. The size correction (after Kumagai and Oba) uses a static permittivity of 13.4 to 13.5 by axis.", "The remaining notes are on the crystal's structure and ground state.", "Without spin–orbit coupling, a narrow gap in r²SCAN+rVV10 of a compound of Sb, Te, Hg or Tl can be too wide as well as too narrow.", "With spin–orbit coupling a gap in r²SCAN+rVV10 is usually too narrow, so it needn't be nearer the real one than the gap without."], "caution": "Some of these results are doubtful; see the notes after them.", "structure": {"cell": {"a": 6.141, "c": 12.228}, "sites": [["Ga", "4a", 0, 0, 0], ["Al", "4b", 0, 0, 0.5], ["Sb", "8d", 0.2476, 0.25, 0.125]], "relaxed_in": "r²SCAN+rVV10", "starting_structure": "a calculated one from the Alexandria database"}, "values": {"host_band_gap_eV": 1.42, "stable_charges": [2, 1, 0, -1, -2], "transition_levels": [{"charges": "+2/+1", "above_valence_band_eV": 0.32, "below_conduction_band_eV": 1.1}, {"charges": "+1/0", "above_valence_band_eV": 0.72, "below_conduction_band_eV": 0.69}, {"charges": "0/-1", "above_valence_band_eV": 1.32, "below_conduction_band_eV": 0.1}, {"charges": "-1/-2", "above_valence_band_eV": 1.39, "below_conduction_band_eV": 0.03}], "formation_energy_with_fermi_level_at_valence_band_top_eV": {"+2": 0.6, "+1": 0.92, "0": 1.64, "-1": 2.96, "-2": 4.35, "-3": 6.14, "-4": 7.84}, "formation_energy_with_fermi_level_in_mid_gap_eV": 1.63, "growth_for_these_energies": {"favours_the_defect": "most", "chemical_potentials_from_elements_at_0_K_eV": {"Sb": 0.0, "Ga": -0.41}, "in_equilibrium_with": ["elemental Sb", "solid AlSb from the Materials Project"]}, "opposite_growth": {"chemical_potentials_from_elements_at_0_K_eV": {"Sb": -0.41, "Ga": 0.0}, "in_equilibrium_with": ["elemental Ga", "solid AlSb from the Materials Project"], "adds_to_formation_energy_eV": 0.83}, "unpaired_electrons": {"+2": 0, "+1": 1, "0": 0, "-1": 1, "-2": 0}, "capture_of_a_carrier": {"charge_before": 0, "captures": "hole", "zero_phonon_line_eV": 0.72, "relaxation_energy_eV": 0.09, "mean_phonon_energy_meV": null, "huang_rhys_factor": null, "classical_barrier_to_nonradiative_capture_eV": null, "emission_peak_if_radiative_eV": 0.63, "emission_width_at_300_K_eV": 0.16}}, "ground_state": {"method": "r²SCAN+rVV10", "program": "our DFT code", "energy_above_hull_meV_per_atom": 3, "magnetic_order": "none"}, "notes_on_the_results": {"notes": ["Aligned by the mean electrostatic potential, HSE06's valence-band top lies 0.17 eV below r²SCAN+rVV10's, and its conduction-band bottom 0.16 eV above r²SCAN+rVV10's, whose gap is 1.08 eV with the supercell's settings. These values leave out spin–orbit coupling, which narrows the ground state's gap by 0.21 eV. Unless it is said below, a deep level stays put while those edges move, so its depth changes by that edge's shift.", "At a charge of +2, it has 4 Sb at 2.84 Å, where Ga had 4 Sb at 2.65 Å. At a charge of +1, with one unpaired electron and 79% of the atoms' spin on five Sb, it has 4 Sb at 2.88 Å, where Ga had 4 Sb at 2.65 Å. At a charge of 0, it has 4 Sb at 2.90 to 2.95 Å, where Ga had 4 Sb at 2.65 Å. At a charge of −1, with one unpaired electron and 39% of the atoms' spin on one Sb, it has 3 Sb at 2.88 Å and 2 Al at 3.30 to 3.41 Å, where Ga had 4 Sb at 2.65 Å (of which 1 Sb is now 3.55 Å away), and lies 1.2 Å off the site. At a charge of −2, it has 1 Al at 2.83 Å and 3 Sb at 2.93 to 3.07 Å, where Ga had 4 Sb at 2.65 Å (of which 1 Sb is now 3.48 Å away), and lies 1.2 Å off the site, and one Sb atom has moved 1.1 Å away from the defect's site.", "At a charge of −4 it or the atoms near it can rearrange, but the best such structure that was found misses being stable by 0.66 eV where it comes nearest: it has 2 Al at 2.76 Å and 2 Sb at 2.93 to 3.02 Å, where Ga had 4 Sb at 2.65 Å (of which 2 Sb are now 3.48 to 3.51 Å away), and lies 1.6 Å off the site, and one Sb atom has moved 1.6 Å away from the defect's site.", "These energies put the crystal 3 meV per atom above its competing phases of other formulas, which is within the functional's error, so it is taken as level with them, which narrows the chemical potentials' range or fixes them.", "At a charge of 0 the defect can capture a hole from the valence-band top, which frees 0.72 eV. The atoms then move, by 3.1 amu^½ Å in mass-weighted distance, and give 0.09 eV to phonons, so the emission peaks at 0.63 eV. They relax too little within the cell for the phonons' energy to be told from noise, but by a classical estimate the band is 0.16 eV wide at half its height at 300 K. As it came, that energy is 24 meV, for a Huang–Rhys factor of 3.8, which is only for information. The two states' parabolas cross 1.1 eV up, which is the classical barrier to capture without light. Any error in HSE06's gap passes into these energies. With so little relaxation the barrier can't be told from noise either. In our tests in GaN, this method's emission peaks were 0.15 to 0.9 eV too low.", "That near the conduction-band bottom, and at so high a charge, (−1/−2) may not lie in the gap at all, given the error of the correction for the cell's size.", "At a charge of −3, where it isn't stable, the last carriers may be the band's own, which only so small a cell holds near the defect. The level (0/−1) lies inside r²SCAN's own conduction band, and would leave the gap if it moved with that edge to HSE06's. The level (−1/−2) lies inside r²SCAN's own conduction band, and would leave the gap if it moved with that edge to HSE06's. The charge −1 is stable by only 0.03 eV, which is within this method's error, so it may not be stable at all. Only the nearest neighbours are listed, so longer bonds may be left out."]}, "run_times": {"this_property": ["Our DFT code, r²SCAN single point, 2 runs (8 atoms): 7 s (36 k-points) and 7 s (200 k-points) on 4 vCPUs (AMD EPYC).", "Our DFT code, r²SCAN single point with band energies, 3 runs (8 atoms): from 7 s (75 k-points, bands at 4 k-points) to 10 s (36 k-points, bands at 49 k-points) on 4 vCPUs (AMD EPYC), summing to 25 s.", "Our DFT code, HSE06 single point with band energies (8 atoms, 75 k-points, bands at 5 k-points): 89 s on 16 vCPUs (AMD EPYC).", "Our DFT code, r²SCAN DFPT Γ-point phonons, permittivity and Born charges with their ground state (8 atoms, 5×5×5 k-mesh, 9×9×9 k-mesh for the density and further k-points of its own for the field's response): 80 s on 16 vCPUs (AMD EPYC).", "pydefect, finite-size charge corrections, 28 runs: 2 to 3 s each on 4 vCPUs, summing to 57 s.", "Its runs, timed or not, include those on the perfect crystal, and any on an element, but not those behind its hull of competing phases."]}}